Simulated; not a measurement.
{"series": "The hop of an interstitial Ca in crystals with a gap, at the charge +2", "what_changes": "the host", "about": "These values are gathered from the members' own records, and the series may have further members that aren't given here. A pair of members is compared in the methods that have both. The methods disagree on it if two put it in opposite orders, each by more than any stated margin, and it's otherwise too close to tell if one is within that margin. Signs are counted likewise. A percentage is null where the mean size is within the margin. Agreement between methods doesn't show that they're right.", "quantities": [{"quantity": "the migration volume, in Å³", "methods_and_checks": ["Plane-wave PAW DFT, from supercells' stresses, with each method on its own lattice. This kind missed its check against measurements. The main methods missed five measured migration volumes, all small, by 93% of their mean size on average. Only one was in a host with a gap, germanium, where r²SCAN has the right sign but over twice the size. No saddle's anisotropy was checked. A migration volume can depend on the supercell's size, mostly in oxides and Ge. In r²SCAN a larger supercell changed 13 of 77 migration volumes by over 10% and 0.5 Å³, with a median of 19% among those. Ten of them were among the 32 in oxides, and two among the five in Ge."], "members": [{"member": "3C-SiC", "note": "The atom that moves most is Si. In its lowest form the added Ca has taken a site of Si, and the atom between the sites is the Si that it ousted.", "r²SCAN": 1.0, "HSE06": 0.7, "PBEsol": 0.8}, {"member": "4H-SiC", "r²SCAN": 4.9, "HSE06": 4.9, "PBEsol": 4.8}, {"member": "In0.5Ga0.5As ordered in (001) planes", "HSE06": 6.9, "PBEsol": 6.6}, {"member": "SiGe ordered as zinc blende", "r²SCAN": 4.7, "HSE06": 4.7}, {"member": "anatase TiO2"}, {"member": "bixbyite In2O3"}, {"member": "bixbyite Sc2O3"}, {"member": "bixbyite Y2O3"}, {"member": "crystalline InGaZnO4 with Ga and Zn ordered", "note": "In its lowest form the added Ca has taken a site of Zn, and the lattice nearby has made room for the Zn that it ousted.", "r²SCAN": 0.0}, {"member": "cuprite Cu2O", "note": "The atom that moves most is Cu."}, {"member": "germanium"}, {"member": "hexagonal La2O3"}, {"member": "monoclinic HfO2", "note": "The atom that moves most is Hf."}, {"member": "monoclinic ZrO2"}, {"member": "orthorhombic Si2N2O"}, {"member": "polar Hf0.5Zr0.5O2 with its cations ordered"}, {"member": "polar orthorhombic HfO2"}, {"member": "quartz-type GeO2", "PBEsol": 0.0}, {"member": "rhombohedral LaAlO3"}, {"member": "rutile GeO2"}, {"member": "rutile SnO2"}, {"member": "silicon"}, {"member": "wurtzite AlN", "r²SCAN": -1.0, "HSE06": -1.0, "PBEsol": -0.9}, {"member": "wurtzite BeO", "note": "The atom that moves most is Be. In its lowest form the added Ca has taken a site of Be, and the lattice nearby has made room for the Be that it ousted.", "r²SCAN": 0.0, "PBEsol": 0.0}, {"member": "wurtzite GaN", "HSE06": 2.0, "PBEsol": 1.9}, {"member": "zinc-blende AlAs", "HSE06": 6.9, "PBEsol": 6.6}, {"member": "zinc-blende BAs", "r²SCAN": 3.1}, {"member": "zinc-blende CdTe", "r²SCAN": 14.5, "HSE06": 16.2, "PBEsol": 12.4}, {"member": "zinc-blende GaAs", "HSE06": 7.4}, {"member": "zinc-blende GaP", "r²SCAN": 6.2}, {"member": "zinc-blende GaSb", "PBEsol": 9.0}, {"member": "zinc-blende InP", "HSE06": 3.1}, {"member": "zinc-blende ZnSe", "r²SCAN": 11.3, "HSE06": 12.6, "PBEsol": 10.0}, {"member": "zinc-blende ZnTe", "r²SCAN": 10.9, "HSE06": 12.0}, {"member": "zircon-type ZrSiO4"}, {"member": "α-Al2O3", "note": "In its lowest form the added Ca has taken a site of Al, and the atom between the sites is the Al that it ousted."}, {"member": "α-quartz", "HSE06": 0.0}, {"member": "β-Ga2O3", "note": "The atom that moves most is Ga."}, {"member": "β-Si3N4"}, {"member": "θ-Al2O3", "note": "The atom that moves most is Al."}]}]}